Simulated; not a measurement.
{"material": "TiIr₃ on 3C-SiC(110)", "family": "contacts to silicon carbide", "design": {"semiconductor": "3C-SiC", "face": "(110)", "contact": "TiIr3"}, "name": "TiIr₃ on 3C-SiC(110)", "semiconductor": "3C-SiC", "semiconductor_face": "(110)", "contact": "TiIr3", "contact_structure": "relaxed from COD 1523588", "contact_space_group": "Pm-3m", "spin": "none, so any magnetic order is left out", "terminating_element": null, "segregated_element": null, "method": "Periodic cells of alternating semiconductor and contact, each with two interfaces and its own orientation of the contact, which takes the strain. The learned potential PET-MAD chose each cell's endings and arrangement. Our DFT code then relaxed all but the semiconductor's middle in r²SCAN (PAW, 480 eV). A barrier joins r²SCAN's Fermi level to the bulk's HSE06 band edges through the electrostatic potential in that middle, with spin–orbit coupling in the valence edge. It and the interface energy are means of the cell's two interfaces. The interface energy is against the bulk semiconductor and the strained contact, whose strain energy is the learned potential's, at the chemical potentials given, which are in the middle of any range that is left free, and against the pure element for any added atoms. That with no reservoir has each cell at the potentials that favour it least, of those that the two crystals allow. A relaxation has settled once its forces are under 0.12 eV/Å and the next step promises under 0.03 eV, or once they are under 0.35 eV/Å and two steps have gained under 0.03 eV.", "check_against_measurements": {"summary": "This method failed its comparison with measurements on such contacts. Against 8 published barriers of cleanly laid or reacted contacts on bare 6H-SiC, it was 0.39 eV off (root mean square), and 0.18 eV too high on average. Seven more, on oxygen-covered 3C-SiC, were 0.71 eV too low. Over all 15, the difference between two contacts was 0.51 eV off, which is worse than the 0.41 eV of predicting none, and had the right sign in only 12 of 23 pairs that differ by 0.2 eV or more. Most compounds, and interface energies, are unchecked. The calculated gaps are 0.11 to 0.14 eV under the measured ones in Hara's thesis (Kyoto University). So these values are this method's, and aren't known to be a real contact's.", "properties": {}}, "notes": ["with one cell, the barrier is that of the arrangement found, and another search could give a different one", "every interface is clean and at 0 K; the search lets the outer 3 to 4 Å of each crystal mix, which for a reactive metal can take up most or all of the contact, as that may be only 11 Å thick", "the search is short and can miss the lowest arrangement, and the barriers have no image lowering or band bending", "the k-mesh is shifted to leave out the zone's centre, so states at a band's very edge aren't sampled; a negative barrier means that the Fermi level lies in the band, and its size is rough", "VASP supplied the band edges' small steps from the k-mesh to the true extrema, and the spin–orbit shift"], "electron_barrier_eV": 0.63, "hole_barrier_eV": 1.59, "hse06_band_gap_eV": 2.22, "interface_energy_J_per_m2": 2.0, "interface_energy_with_no_reservoir_J_per_m2": 2.84, "values_are": "means over the cells", "cells_without_a_result": 0, "barrier_standard_error_eV": 0.27, "barrier_standard_error_is": "from the 0.27 eV by which such a contact's cells usually scatter", "chemical_potentials_against_the_elements_eV": {"Si": -0.36, "C": -0.36, "Ti": -1.57, "Ir": -0.52}, "cells": [{"contact_face": "(110)", "contact_strains_percent": [-2.1, -2.1], "area_angstrom2": 40.2, "formula": "C35Ir26Si41Ti10", "electron_barrier_eV": 0.63, "hole_barrier_eV": 1.59, "interface_energy_J_per_m2": 2.0, "rough_electron_barriers_at_the_semiconductors_upper_and_lower_faces_from_the_field_in_its_middle_eV": [0.55, 0.71], "k_mesh": [6, 4, 1], "largest_force_eV_per_angstrom": 0.096, "relaxation_settled": true, "thickest_mixed_layer_angstrom": 0.0, "contact_atoms": 36, "contact_atoms_over_3.6_angstrom_from_the_semiconductors": 20, "structure_from_the_learned_potential": {"lattice_angstrom": [[3.079, 4.354, 0.0], [-6.157, 4.354, 0.0], [-0.339, 1.31, 33.108]], "species": ["Ti", "Ir", "Ti", "Ir", "Ir", "Ir", "Ir", "Ir", "Ti", "Ir", "Ti", "Ir", "Si", "Si", "Si", "C", "C", "Si", "C", "Si", "Si", "C", "Si", "C", "C", "Si", "C", "Si", "C", "Si", "Si", "C", "Si", "C", "Si", "C", "Si", "C", "Si", "C", "Si", "C", "Si", "C", "Si", "C", "Si", "C", "Si", "C", "Si", "C", "Si", "C", "Si", "C", "Si", "C", "Si", "C", "Si", "C", "Si", "C", "Si", "C", "Si", "C", "Si", "C", "Si", "C", "Si", "C", "Si", "C", "Si", "C", "Si", "Si", "C", "C", "Si", "C", "Si", "Si", "Si", "Si", "Ir", "Ir", "Ti", "Ti", "Ir", "Ir", "Ir", "Ir", "Ir", "Ir", "Ti", "Ti", "Ir", "Ir", "Ir", "Ir", "Ti", "Ti", "Ir", "Ir", "Ir", "Ir", "Ir", "Ir"], "cartesian_positions_angstrom": [[-4.126, 4.525, -14.754], [0.46, 4.476, -14.729], [-1.035, 2.292, -14.669], [-2.598, 6.689, -14.651], [-0.283, 0.192, -13.385], [-3.342, 2.349, -13.326], [-1.861, 4.472, -13.324], [1.291, 2.331, -13.272], [0.627, 4.663, -12.189], [-4.312, 4.375, -11.809], [-2.382, 6.374, -11.789], [-1.07, 2.575, -11.53], [1.192, 2.048, -10.845], [-2.694, 3.947, -10.23], [-3.18, 8.475, -10.2], [1.509, 5.327, -10.066], [-1.599, 5.469, -9.991], [-0.186, 4.3, -9.852], [-3.055, 3.199, -8.51], [-1.555, 6.532, -8.496], [-1.55, 2.08, -8.475], [-3.049, 7.658, -8.472], [1.526, 2.276, -8.461], [-0.054, 3.248, -8.344], [-4.602, 5.447, -6.979], [-3.063, 4.343, -6.985], [-1.549, 5.454, -6.927], [0.009, 0.014, -6.937], [1.532, 5.414, -6.907], [-0.025, 4.358, -6.861], [-1.543, 6.535, -5.391], [-3.08, 3.272, -5.41], [-4.609, 6.531, -5.396], [-3.074, 7.627, -5.396], [-1.545, 2.174, -5.384], [-0.002, 3.252, -5.361], [-3.079, 4.354, -3.848], [-1.539, 5.442, -3.848], [-6.157, 4.354, -3.848], [-4.618, 5.442, -3.848], [0.0, 4.354, -3.848], [-1.539, 1.088, -3.848], [-1.539, 6.531, -2.309], [-3.079, 3.265, -2.309], [-4.618, 6.531, -2.309], [-3.079, 7.619, -2.309], [-1.539, 2.177, -2.309], [0.0, 3.265, -2.309], [-3.079, 4.354, -0.77], [-1.539, 5.442, -0.77], [-6.157, 4.354, -0.77], [-4.618, 5.442, -0.77], [0.0, 4.354, -0.77], [-1.539, 1.088, -0.77], [-1.539, 6.531, 0.77], [-3.079, 3.265, 0.77], [-4.618, 6.531, 0.77], [-3.079, 7.619, 0.77], [-1.539, 2.177, 0.77], [0.0, 3.265, 0.77], [-3.079, 4.354, 2.309], [-1.539, 5.442, 2.309], [-6.157, 4.354, 2.309], [-4.618, 5.442, 2.309], [0.0, 4.354, 2.309], [-1.539, 1.088, 2.309], [-1.539, 6.531, 3.848], [-3.079, 3.265, 3.848], [-4.618, 6.531, 3.848], [-3.079, 7.619, 3.848], [-1.539, 2.177, 3.848], [0.0, 3.265, 3.848], [-3.08, 4.309, 5.432], [-1.563, 5.418, 5.41], [-6.166, 4.375, 5.342], [-4.597, 5.413, 5.411], [0.015, 4.367, 5.417], [-1.539, 1.106, 5.343], [-1.622, 6.556, 6.906], [-1.452, 2.152, 6.905], [-3.123, 7.701, 6.867], [0.066, 3.263, 6.918], [-4.577, 6.5, 6.962], [-3.088, 3.143, 6.976], [-0.462, 0.403, 8.168], [-3.37, 3.69, 8.784], [0.546, 3.463, 8.812], [-2.147, 5.723, 9.056], [-4.648, 5.639, 9.354], [-1.358, 3.685, 10.119], [0.317, 5.81, 10.273], [-3.069, 7.922, 10.355], [-3.749, 3.681, 11.44], [-0.56, 1.466, 11.485], [-2.169, 5.823, 11.502], [0.898, 3.598, 11.556], [0.136, 5.814, 12.833], [-2.932, 7.978, 12.913], [-1.435, 3.624, 12.943], [-4.446, 5.799, 12.958], [-2.154, 5.804, 14.277], [0.907, 3.641, 14.275], [-3.703, 3.626, 14.264], [-0.631, 1.458, 14.259], [-2.943, 7.98, 15.706], [0.146, 5.814, 15.637], [-4.477, 5.806, 15.634], [-1.396, 3.634, 15.66], [-3.705, 3.63, 17.031], [-0.633, 1.456, 17.016], [-2.171, 5.813, 17.039], [0.912, 3.634, 17.028]]}, "structure_relaxed_in_r2scan": {"lattice_angstrom": [[3.079, 4.354, 0.0], [-6.157, 4.354, 0.0], [-0.355, 1.283, 33.11]], "species": ["Ti", "Ir", "Ti", "Ir", "Ir", "Ir", "Ir", "Ir", "Ti", "Ir", "Ti", "Ir", "Si", "Si", "Si", "C", "C", "Si", "C", "Si", "Si", "C", "Si", "C", "C", "Si", "C", "Si", "C", "Si", "Si", "C", "Si", "C", "Si", "C", "Si", "C", "Si", "C", "Si", "C", "Si", "C", "Si", "C", "Si", "C", "Si", "C", "Si", "C", "Si", "C", "Si", "C", "Si", "C", "Si", "C", "Si", "C", "Si", "C", "Si", "C", "Si", "C", "Si", "C", "Si", "C", "Si", "C", "Si", "C", "Si", "C", "Si", "Si", "C", "C", "Si", "C", "Si", "Si", "Si", "Si", "Ir", "Ir", "Ti", "Ti", "Ir", "Ir", "Ir", "Ir", "Ir", "Ir", "Ti", "Ti", "Ir", "Ir", "Ir", "Ir", "Ti", "Ti", "Ir", "Ir", "Ir", "Ir", "Ir", "Ir"], "cartesian_positions_angstrom": [[-4.104, 4.543, -14.751], [0.471, 4.48, -14.73], [-1.042, 2.326, -14.701], [-2.582, 6.723, -14.668], [-0.29, 0.259, -13.379], [-3.327, 2.349, -13.325], [-1.84, 4.482, -13.309], [1.293, 2.353, -13.262], [0.62, 4.68, -12.165], [-4.306, 4.364, -11.837], [-2.377, 6.359, -11.776], [-1.064, 2.584, -11.544], [1.178, 2.024, -10.843], [-2.706, 3.939, -10.237], [-3.162, 8.455, -10.186], [1.52, 5.306, -10.083], [-1.621, 5.469, -9.977], [-0.212, 4.284, -9.859], [-3.06, 3.199, -8.514], [-1.554, 6.53, -8.479], [-1.556, 2.068, -8.483], [-3.044, 7.655, -8.454], [1.529, 2.289, -8.451], [-0.064, 3.247, -8.342], [-4.601, 5.446, -6.976], [-3.063, 4.338, -6.983], [-1.548, 5.45, -6.92], [0.013, 0.016, -6.93], [1.53, 5.409, -6.908], [-0.028, 4.355, -6.86], [-1.544, 6.534, -5.39], [-3.082, 3.27, -5.406], [-4.607, 6.534, -5.398], [-3.073, 7.628, -5.39], [-1.546, 2.173, -5.386], [-0.003, 3.25, -5.359], [-3.079, 4.354, -3.848], [-1.539, 5.442, -3.848], [-6.157, 4.354, -3.848], [-4.618, 5.442, -3.848], [0.0, 4.354, -3.848], [-1.539, 1.088, -3.848], [-1.539, 6.531, -2.309], [-3.079, 3.265, -2.309], [-4.618, 6.531, -2.309], [-3.079, 7.619, -2.309], [-1.539, 2.177, -2.309], [0.0, 3.265, -2.309], [-3.079, 4.354, -0.77], [-1.539, 5.442, -0.77], [-6.157, 4.354, -0.77], [-4.618, 5.442, -0.77], [0.0, 4.354, -0.77], [-1.539, 1.088, -0.77], [-1.539, 6.531, 0.77], [-3.079, 3.265, 0.77], [-4.618, 6.531, 0.77], [-3.079, 7.619, 0.77], [-1.539, 2.177, 0.77], [0.0, 3.265, 0.77], [-3.079, 4.354, 2.309], [-1.539, 5.442, 2.309], [-6.157, 4.354, 2.309], [-4.618, 5.442, 2.309], [0.0, 4.354, 2.309], [-1.539, 1.088, 2.309], [-1.539, 6.531, 3.848], [-3.079, 3.265, 3.848], [-4.618, 6.531, 3.848], [-3.079, 7.619, 3.848], [-1.539, 2.177, 3.848], [0.0, 3.265, 3.848], [-3.078, 4.313, 5.424], [-1.562, 5.421, 5.41], [-6.167, 4.375, 5.336], [-4.599, 5.411, 5.412], [0.018, 4.371, 5.417], [-1.537, 1.108, 5.34], [-1.619, 6.575, 6.894], [-1.448, 2.156, 6.904], [-3.126, 7.707, 6.866], [0.066, 3.269, 6.919], [-4.581, 6.509, 6.949], [-3.082, 3.153, 6.97], [-0.445, 0.408, 8.164], [-3.338, 3.675, 8.78], [0.544, 3.458, 8.809], [-2.128, 5.719, 9.056], [-4.624, 5.627, 9.366], [-1.352, 3.669, 10.113], [0.278, 5.802, 10.325], [-3.087, 7.932, 10.354], [-3.76, 3.683, 11.428], [-0.585, 1.472, 11.502], [-2.192, 5.824, 11.507], [0.896, 3.586, 11.558], [0.129, 5.81, 12.867], [-2.925, 7.98, 12.914], [-1.438, 3.629, 12.967], [-4.461, 5.797, 12.982], [-2.159, 5.803, 14.303], [0.906, 3.638, 14.286], [-3.703, 3.617, 14.279], [-0.64, 1.462, 14.286], [-2.942, 7.988, 15.697], [0.149, 5.808, 15.661], [-4.477, 5.809, 15.645], [-1.397, 3.635, 15.665], [-3.714, 3.629, 17.035], [-0.637, 1.449, 17.023], [-2.183, 5.82, 17.048], [0.917, 3.624, 17.032]]}}], "notes_on_the_results": {"notes": ["the search could add or remove atoms at the chemical potentials given, as if from a reservoir, and the interface energy includes what that gained; had the two crystals been their only source, with pure elements left over, the same cells would give 2.84 J/m², or less if those elements reacted in turn"]}, "run_times": ["structure search with the learned potential PET-MAD (112 atoms): 762 s on 16 vCPUs (Intel Xeon).", "r²SCAN relaxation in our DFT code (112 atoms): 65 s on 16 vCPUs (AMD EPYC).", "r²SCAN single point in our DFT code (112 atoms): 217 s on 16 vCPUs (AMD EPYC)."]}